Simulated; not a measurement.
{"formula": "ThPu2Se3", "space_group": "C2/m", "property": "orbital make-up of the electronic states", "method": {"name": "r²SCAN+rVV10, with Löwdin's projections of the states", "program": "our DFT code", "known_error": "In our tests on 61 crystals, our DFT code and VASP agreed within 0.05 eV on a centre and 1 point on a share nine times in ten, but another choice of orbitals often changes a share by 10 to 60% of itself, and typically moves a centre by 0.1 eV, or by 0.3 for an early metal's d and 0.7 for a metal's p."}, "notes": ["Our DFT code projects the states on free atoms' orbitals, made orthogonal by Löwdin's method, and our own script averages over energy, so counts and shares are approximate.", "A shell's centre is the mean energy of the middle 80% of its filled states, over all its element's atoms, and its marks are the means around their 10% and 90% points. Its count includes its share of the bonds, so a formally empty shell has one too.", "Energies are from the Fermi level, and states are counted down to −12 eV, or −17 for Th 6d, Pu 6d and Se 4p. A shell may have gaps between its marks, so its centre is a mean and needn't be a level. Weight in a distant band can pull a mark far out, and the centre too.", "In reality the 5f states of Pu are much changed by spin–orbit coupling and by correlation, which are left out, so their figures are only a rough guide.", "Densities of states are of both spins, and are converged to about 5%, except beside narrow peaks and in dips. Those at the Fermi level are averaged over about 0.1 eV, so beside a steep edge they take in its tail.", "The rest of the states lies in shells that aren't named, such as most elements' outer s, or in no orbital, as between the atoms. Most metals' empty p shells aren't projected on, so their neighbours' counts and shares take in part of that weight.", "The d shells of Th and Pu are wide enough to take in part of the neighbours' states, so their weight in the filled states and at the Fermi level can be too high.", "The f shell of Th is empty in the free atom, so its count is mixed in from other states, and its weight in the filled states and at the Fermi level depends much on the projection.", "These states are calculated without spin–orbit coupling, which would split Se 4p, Th 5f and Th 6d.", "The remaining notes are on the crystal's structure and ground state.", "A partly filled 5f shell has several states in r²SCAN, and a calculation can end in one that is up to 0.1 eV per atom above the lowest, with another gap and another ranking of the magnetic orders. In our tests, r²SCAN's volumes for metals with moments on plutonium ran from 6% too small to 10% too large. An order of the 5f electrons can distort a crystal far more here than it really does: in our tests it strained a cubic one by 3.5%.", "The ground state's moments on plutonium are the spins alone, without the orbital moments that spin–orbit coupling brings. The real moments on plutonium, and their order, may be quite different, and in many such metals they vanish.", "DFT can miss strong correlation in the 5f bands of plutonium, so the real states at the Fermi level may be quite different.", "r²SCAN+rVV10 can give a metal moments that are too large, or that the real one lacks, and can choose the wrong order."], "caution": "The crystal's structure or ground state is in some doubt; see the notes after the results.", "structure": {"cell": {"a": 7.405, "b": 4.062, "c": 10.107, "beta": 92.01}, "sites": [["Th", "2a", 0, 0, 0], ["Pu", "4i", 0.3327, 0, 0.6638], ["Se", "2c", 0, 0, 0.5], ["Se", "4i", 0.333, 0, 0.1723]], "relaxed_in": "r²SCAN+rVV10", "starting_structure": "a guess, made by putting other elements into another crystal's structure, and relaxing or resizing it with learned potentials"}, "values": {"filled_shells": {"Th 6d": {"electrons_per_atom": 2.7, "centre_eV": null, "lower_mark_eV": null, "upper_mark_eV": -0.5}, "Th 5f": {"electrons_per_atom": 0.6, "centre_eV": -2.0, "lower_mark_eV": -5.0, "upper_mark_eV": -0.2}, "Pu 6d": {"electrons_per_atom": 2.2, "centre_eV": null, "lower_mark_eV": null, "upper_mark_eV": -0.5}, "Pu 5f": {"electrons_per_atom": 5.6, "centre_eV": -0.97, "lower_mark_eV": -1.9, "upper_mark_eV": -0.3}, "Se 4p": {"electrons_per_atom": 4.2, "centre_eV": -4.63, "lower_mark_eV": -5.9, "upper_mark_eV": -3.8}}, "states_at_the_fermi_level_per_eV_per_atom": 0.62, "mean_states_per_eV_per_atom_in_ranges_from_the_fermi_level": {"−1.5 to 0 eV": 1.43, "−0.3 to 0 eV": 0.93, "0 to 0.3 eV": 1.12, "0 to 1.5 eV": 1.09}, "shares_at_the_fermi_level_percent": {"Pu 5f": 62, "Pu 6d": 12, "Th 6d": 11, "Th 5f": 8, "Se 4p": 4, "the rest": 2}, "states_at_the_fermi_level_per_eV_per_atom_of_its_element": {"Th 6d": 0.41, "Th 5f": 0.29, "Pu 6d": 0.23, "Pu 5f": 1.16, "Se 4p": 0.051}}, "ground_state": {"method": "r²SCAN+rVV10", "program": "our DFT code", "energy_above_hull_meV_per_atom": 10, "magnetic_order": "antiferromagnetic"}, "notes_on_the_results": {"notes": ["Part of Th 6d lies far down, among the s bands, which pull its lower mark down to −9.5 eV, and can pull its centre too, which comes out at −3.44 eV, so neither is given as a value.", "Part of Pu 6d lies far down, among the s bands, which pull its lower mark down to −12.6 eV, and can pull its centre too, which comes out at −4.23 eV, so neither is given as a value.", "Within 1.5 eV of the Fermi level the density of states, per eV and atom and averaged over about 0.1 eV, is highest (2.94) at −1.15 eV. It stays above half of that from −1.33 to −1.02 eV. Within 1.5 eV of the Fermi level it is lowest (0.62) at the Fermi level.", "The remaining notes are on the crystal's structure and ground state.", "The crystal's relaxation began in space group P-3m1 with 6 atoms in the primitive cell, and didn't keep that symmetry.", "The pattern of the opposed spins is in doubt, since the order that was lowest in rougher runs seems to lack a change of structure by which the ground state gained."]}, "run_times": {"this_property": ["Our DFT code, r²SCAN+rVV10 single point with density of states (12 atoms, 180 k-points, 1,008-point k-mesh for the density of states, spin-polarised): 2.5 min on 16 vCPUs (Intel Xeon)."]}}